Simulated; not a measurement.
{"guest": "F", "face": "NiSi(010)", "about": "F on the face and between the atoms under it. That bears on whether it gathers at the face of a growing film of NiSi, or is buried in it. The face was cut from the crystal with a = 5.16, b = 3.36, c = 5.60 Å, with Ni and Si outermost.", "coverage": "1 F atom in the cell, or 1.7 on each nm²", "method": "Plane-wave PAW DFT in VASP 6.6.1, with its usual datasets at 450 eV. rev-vdW-DF2 made the structures, from the proposals of the learned potential PET-MAD. RPBE, BEEF-vdW and r²SCAN+rVV10 are single points on those, with all lengths scaled to each one's own lattice. The face is an ideal one, in a small cell with no other defect, and energies are electronic unless they say otherwise. The slab is Ni28Si28, 10.0 Å thick with its lowest 16 atoms held, in a cell of 0.58 nm² by 23.6 Å. Its k-mesh is 3×3 for structures and 5×5 for energies, which are extrapolated from a Gaussian smearing of 0.2 eV, and have a dipole correction. The slab's runs have no spin, and each state was tested for a magnet from one start in rev-vdW-DF2. Against rev-vdW-DF2's, lengths are +1.0% in RPBE, +0.5% in BEEF-vdW, -0.8% in r²SCAN+rVV10. A depth is measured from the surface that a ball of radius 4 Å traces as it rolls over the film's nuclei. An atom is on the face where that is negative, shallow down to 2.15 Å, and deep from there to 4.3 Å.", "search": "PET-MAD relaxed 224 starts of the atom, on the face and under it, and found 19 minima that leave the other atoms on their sites. DFT relaxed the lowest few of each zone, and also started in up to three shallow holes where PET-MAD has no minimum. A zone's state is the lowest that ended there. Any structure in which whole planes of the film had slid was set aside, even if lower, since these values are for the unfaulted film. PET-MAD then tried 96 bands between near minima, and 48 pushes of the atom. A top is the highest saddle that DFT converged on the lowest route that was found between two states, and was followed down on both sides. A route may begin at any site on the face whose depth is less than −0.8 Å, since moves along the face are taken to be easier. A lower state or route may exist, and a hop this near the face needn't have the bulk's barrier. Last, as a test, each buried state with a film atom over 0.6 Å off its clean site was shaken at random, by about 0.08 Å an atom, and relaxed again. One such shake can miss an unstable state.", "known_errors": ["Our check against measurements, mostly quoted ones, had only lone atoms in pure metals, with no halogen and only two on a lattice site. It added the interstitials' zero-point energies. For the deepest H's energy against the enthalpy of solution in the bulk, in 14 cases (H), rev-vdW-DF2 was off by a mean 0.11 eV (24% of their mean size), and by 21% in the changes between them, which met our mark. The first figure is 42% in RPBE, 52% in BEEF-vdW and 23% in r²SCAN+rVV10. For the face's state against the deepest, beside the enthalpy of segregation, in 15 cases (C, S, Si and H), rev-vdW-DF2 was off by a mean 0.29 eV (23% of their mean size), and by 56% in the changes between them, which missed our mark. The first figure is 25% in RPBE, 25% in BEEF-vdW and 30% in r²SCAN+rVV10. Those on a lattice site were off by 0.70 eV (50%) and 0.75 eV (79%), against measurements that we had marked beforehand as weak.", "For the barriers against measured ones, most of which are of diffusion in the bulk and were set beside the inner hop's, in 15 cases (C, H, N and O), rev-vdW-DF2 was off by a mean 0.24 eV (18% of their mean size), and by 34% in the changes between them, which missed our mark. The first figure is 17% in RPBE, 19% in BEEF-vdW and 19% in r²SCAN+rVV10.", "In random samples, the differences between a case's states and tops moved by a mean 0.01 eV (1% of their mean size) and at most 0.10 eV, in 174 cases, with two more k-points each way in rev-vdW-DF2. Lone atoms' formation energies then moved by a mean 0.01 eV (1% of their mean size) and at most 0.14 eV, in 171 cases. The Bader charges' grid wasn't tested.", "Our DFT code, a second code with its own datasets, differed on the energies between states and tops by a mean 0.02 eV (1% of their mean size) and at most 0.14 eV, in 122 cases, and in r²SCAN+rVV10 by a mean 0.02 eV (1% of their mean size) and at most 0.15 eV, in 122 cases. It didn't repeat the formation energies.", "On lattice sites, a larger slab moved those differences in rev-vdW-DF2 by a mean 0.11 eV (13% of their mean size) and at most 0.53 eV, in 18 cases, and the formation energies by a mean 0.09 eV (5% of their mean size) and at most 0.59 eV, in 20 cases.", "Between the atoms, a larger slab moved those differences in rev-vdW-DF2 by a mean 0.08 eV (4% of their mean size) and at most 0.37 eV, in 9 cases, and the formation energies by a mean 0.05 eV (4% of their mean size) and at most 0.20 eV, in 9 cases.", "With three times the starts, on the same potential, 1 of 119 states and 1 of 15 tops were new or over 0.05 eV lower."], "states": {"on the face": {"formation_energy_eV": {"from": "HF less ½ H2, in the gas", "rev-vdW-DF2": -1.57, "RPBE": -1.38, "BEEF-vdW": -1.58, "r²SCAN+rVV10": -1.74, "range": "0.36 eV, 23% of their mean size", "signs": "agree"}, "in_rev-vdW-DF2": {"depth_Å": -1.64, "height_over_the_clean_face's_outermost_atoms_Å": 1.56, "nearest_neighbours_Å": {"Si": [1.64]}, "bader_charge_e": -0.86, "largest_move_of_a_film_atom_Å": 0.09, "strain_energy_of_the_film_without_its_guests_on_the_structures_mesh_eV": 0.07, "wavenumbers_cm-1": "112 141 599", "it_and_its_neighbours_Å": "F 0.00 0.00 1.56; Si 0.37 -0.56 0.06"}}, "shallow": {"formation_energy_eV": {"from": "HF less ½ H2, in the gas", "rev-vdW-DF2": 2.3, "RPBE": 2.67, "BEEF-vdW": 2.39, "r²SCAN+rVV10": 2.34, "range": "0.37 eV, 15% of their mean size", "signs": "agree"}, "energy_over_that_on_the_face_eV": {"rev-vdW-DF2": 3.87, "RPBE": 4.05, "BEEF-vdW": 3.97, "r²SCAN+rVV10": 4.08, "range": "0.21 eV, 5% of their mean size", "signs": "agree"}, "in_rev-vdW-DF2": {"depth_Å": 1.83, "height_over_the_clean_face's_outermost_atoms_Å": -2.14, "nearest_neighbours_Å": {"Si": [1.73], "Ni": [2.11, 2.14]}, "bader_charge_e": -0.89, "largest_move_of_a_film_atom_Å": 1.17, "strain_energy_of_the_film_without_its_guests_on_the_structures_mesh_eV": 1.72, "wavenumbers_cm-1": "172 245 469", "it_and_its_neighbours_Å": "F 0.00 0.00 -2.14; Si -0.60 0.45 -0.58; Ni 1.33 0.92 -3.49; Ni -0.09 -1.69 -3.43"}}, "deep": {"formation_energy_eV": {"from": "HF less ½ H2, in the gas", "rev-vdW-DF2": 2.8, "RPBE": 3.16, "BEEF-vdW": 2.89, "r²SCAN+rVV10": 2.91, "range": "0.36 eV, 12% of their mean size", "signs": "agree"}, "energy_over_that_on_the_face_eV": {"rev-vdW-DF2": 4.37, "RPBE": 4.54, "BEEF-vdW": 4.46, "r²SCAN+rVV10": 4.65, "range": "0.28 eV, 6% of their mean size", "signs": "agree"}, "in_rev-vdW-DF2": {"depth_Å": 2.24, "height_over_the_clean_face's_outermost_atoms_Å": -2.35, "nearest_neighbours_Å": {"Si": [1.67]}, "bader_charge_e": -0.92, "largest_move_of_a_film_atom_Å": 0.86, "strain_energy_of_the_film_without_its_guests_on_the_structures_mesh_eV": 2.59, "wavenumbers_cm-1": "170 240 539", "it_and_its_neighbours_Å": "F 0.00 0.00 -2.35; Si -0.64 0.51 -3.80"}}}, "barriers": {"rates": "By transition-state theory for one atom, at kT/h over the highest in free energy of the top and the two states, with no tunnelling or count of equivalent paths. Only that atom vibrates, harmonically and as in rev-vdW-DF2, with modes under 50 cm⁻¹ raised to that. At a top it has the two modes across its own motion.", "°C": [200, 300, 400], "from the face to the shallow state": {"route": "PET-MAD's route has 4 saddles, of which DFT tried the highest 1.", "inward": {"barrier_eV": {"rev-vdW-DF2": 3.89, "RPBE": 4.05, "BEEF-vdW": 3.97, "r²SCAN+rVV10": 4.1, "range": "0.21 eV, 5% of their mean size"}, "rev-vdW-DF2_zero_point_change_to_the_top_eV": -0.02, "rev-vdW-DF2_prefactor_at_300_°C_per_s": "3.1e+12", "log10_rate_constant_per_s": {"rev-vdW-DF2": [-28.7, -21.5, -16.4], "RPBE": [-30.4, -22.9, -17.6], "BEEF-vdW": [-29.6, -22.2, -16.9], "r²SCAN+rVV10": [-31.0, -23.4, -18.1], "range": [2.3, 1.9, 1.7]}}, "outward": {"no_single_barrier_or_rate": "On PET-MAD the route passes a minimum 2.6 eV under this state, at a depth of -1.6 Å, from which it has to climb 0.7 eV. If it is that deep, it would hold the atom, and the top's height wouldn't give the time that this way takes.", "top_over_this_state_eV": {"rev-vdW-DF2": 0.02, "RPBE": -0.01, "BEEF-vdW": -0.02, "r²SCAN+rVV10": 0.03, "range": "0.05 eV, of values near zero"}}, "top_in_rev-vdW-DF2": {"depth_Å": 1.75, "height_over_the_clean_face's_outermost_atoms_Å": -2.07, "nearest_neighbours_Å": {"Si": [1.74], "Ni": [2.14, 2.17]}, "bader_charge_e": -0.88, "largest_move_of_a_film_atom_Å": 1.24, "strain_energy_of_the_film_without_its_guests_on_the_structures_mesh_eV": 1.71, "wavenumbers_cm-1": "182 352", "it_and_its_neighbours_Å": "F 0.00 0.00 -2.07; Si -0.65 0.38 -0.50; Ni -0.04 -1.65 -3.43; Ni 1.35 0.94 -3.48"}, "minima_on_its_two_sides_in_rev-vdW-DF2": {"outer": {"is": "with one of the film's atoms moved by over 1.5 Å", "depth_Å": 1.56, "eV_against_the_top_on_the_structures_mesh": -0.72}, "inner": {"is": "shallow", "depth_Å": 1.84, "eV_against_the_top_on_the_structures_mesh": -0.02}}}, "from the shallow state to the deep state": {"route": "PET-MAD's route has 5 saddles, of which DFT tried the highest 4. DFT tried the tops of 3 routes.", "inward": {"no_single_barrier_or_rate": "On PET-MAD the route passes a minimum 1.0 eV under this state, at a depth of 0.8 Å, from which it has to climb 1.7 eV. If it is that deep, it would hold the atom, and the top's height wouldn't give the time that this way takes.", "top_over_this_state_eV": {"rev-vdW-DF2": 0.67, "RPBE": 0.68, "BEEF-vdW": 0.69, "r²SCAN+rVV10": 0.73, "range": "0.06 eV, 9% of their mean size"}}, "outward": {"no_single_barrier_or_rate": "On PET-MAD the route passes a minimum 1.4 eV under this state, at a depth of 0.8 Å, from which it has to climb 1.0 eV. If it is that deep, it would hold the atom, and the top's height wouldn't give the time that this way takes.", "top_over_this_state_eV": {"rev-vdW-DF2": 0.16, "RPBE": 0.18, "BEEF-vdW": 0.2, "r²SCAN+rVV10": 0.16, "range": "0.04 eV, 23% of their mean size"}}, "top_in_rev-vdW-DF2": {"depth_Å": 2.37, "height_over_the_clean_face's_outermost_atoms_Å": -2.25, "nearest_neighbours_Å": {"Si": [1.68], "Ni": [2.1]}, "bader_charge_e": -0.91, "largest_move_of_a_film_atom_Å": 1.02, "strain_energy_of_the_film_without_its_guests_on_the_structures_mesh_eV": 2.98, "wavenumbers_cm-1": "236 412", "it_and_its_neighbours_Å": "F 0.00 0.00 -2.25; Si -0.63 0.51 -3.72; Ni 1.27 0.63 -0.69"}, "minima_on_its_two_sides_in_rev-vdW-DF2": {"outer": {"is": "with one of the film's atoms moved by over 1.5 Å", "depth_Å": 2.11, "eV_against_the_top_on_the_structures_mesh": -0.66}, "inner": {"is": "deep", "depth_Å": 2.24, "eV_against_the_top_on_the_structures_mesh": -0.16}}}}, "doubts": ["Some of these results are doubtful; see the notes after them."], "notes_on_the_results": {"doubts": ["The shallow state isn't the lowest that was found. A structure with one of the film's atoms moved by over 1.5 Å lies 0.70 eV lower, in rev-vdW-DF2 on the structures' mesh, and such structures weren't sought for themselves.", "The top before the shallow state is mainly a motion of other atoms than the one that goes in, so its prefactors are rough.", "The top before the deep state may be too high, as another route couldn't be settled in DFT. Its proposed saddle didn't converge.", "The top before the deep state is mainly a motion of other atoms than the one that goes in, so its prefactors are rough."]}, "run_times": ["rev-vdW-DF2 single points on a crystal at several volumes in VASP (8 atoms): 1,259 s on 16 vCPUs (AMD EPYC).", "RPBE single points on a crystal at several volumes in VASP (8 atoms): 200 s on 16 vCPUs (AMD EPYC).", "BEEF-vdW single points on a crystal at several volumes in VASP (8 atoms): 592 s on 16 vCPUs (AMD EPYC).", "r²SCAN+rVV10 single points on a crystal at several volumes in VASP (8 atoms): 719 s on 16 vCPUs (AMD EPYC).", "a search with the learned potential PET-MAD, 6 runs (56 to 57 atoms): 20 to 4,306 s each on 16 vCPUs (AMD EPYC).", "rev-vdW-DF2 relaxation of a slab in VASP, with the learned potential PET-MAD choosing the steps, 13 runs (56 to 57 atoms): 268 to 3,284 s each on 16 vCPUs (AMD EPYC, Intel Xeon).", "rev-vdW-DF2 single point on a slab in VASP, with Bader's charges by critic2, 8 runs (56 to 57 atoms): 321 to 1,157 s each on 16 vCPUs (AMD EPYC, Intel Xeon).", "RPBE, BEEF-vdW and r²SCAN+rVV10 single points on a slab in VASP, 6 runs (56 to 57 atoms): 1,703 to 3,266 s each on 16 vCPUs (AMD EPYC, Intel Xeon).", "rev-vdW-DF2 test for spin in VASP (56 atoms): 1,442 s on 16 vCPUs (AMD EPYC).", "rev-vdW-DF2 test for spin, force constants of a guest, and single point without it in VASP, 6 runs (57 atoms): 1,319 to 6,508 s each on 16 vCPUs (AMD EPYC, Intel Xeon).", "rev-vdW-DF2 search for a saddle in VASP, with the learned potential PET-MAD choosing the steps, 10 runs (57 atoms): 813 to 2,392 s each on 16 vCPUs (AMD EPYC, Intel Xeon).", "rev-vdW-DF2 band between two minima in VASP, with the learned potential PET-MAD choosing the steps, 2 runs (57 atoms): 3,919 to 6,573 s each on 32 vCPUs (AMD EPYC).", "rev-vdW-DF2 relaxation of a molecule, and its single points in four functionals, in VASP, 2 runs (2 atoms): 132 to 278 s each on 16 vCPUs (AMD EPYC, Intel Xeon)."]}